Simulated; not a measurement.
{"formula": "BaRh2O4", "space_group": "Pmmn", "property": "refractive index and optical absorption", "method": {"name": "r²SCAN by independent particles, moved to HSE06's gap, without excitons, local fields, phonons or spin–orbit coupling", "program": "dft", "known_error": "In our tests on 54 crystals with direct gaps over 1.2 eV, it missed the refractive index measured below the gap by 3% on average, while Abbe numbers were about a quarter too high, and absorption near the edge was often only half the measured."}, "notes": ["If this gap lies between the filled and the empty d levels of Rh, excitations within that shell can absorb light far below it.", "The onsets share the error of HSE06's gap. In our tests on 13 compounds of Ru, Rh or Os without moments, to which it gave under 2.3 eV, HSE06's gap was always wider than the measured one, by 0.35 eV on average.", "Coordinates of k are in the reciprocal axes of the conventional cell.", "The remaining notes are on the crystal's structure and ground state.", "In our tests on compounds of Rh, Ir, Pd, Pt or Au with oxygen or a halogen, the gap in r²SCAN was typically 30 to 50% narrower than HSE06's, which may itself be too wide."], "structure": {"origin_choice": 2, "cell": {"a": 6.231, "b": 11.932, "c": 5.406}, "sites": [["Ba", "2a", 0.25, 0.25, 0.1357], ["Ba", "2b", 0.25, 0.75, 0.455], ["Rh", "4c", 0, 0, 0], ["Rh", "4e", 0.25, 0.0036, 0.4997], ["O", "4e", 0.25, 0.0855, 0.8304], ["O", "4e", 0.25, 0.5813, 0.1652], ["O", "8g", 0.0036, 0.5866, 0.6661]], "relaxed_in": "r²SCAN", "starting_structure": "a guess, made by putting other elements into another crystal's structure, and relaxing or resizing it with learned potentials"}, "values": {"refractive_index_at_long_wavelengths": 2.32, "electronic_permittivity": 5.37, "refractive_index_at_589_nm": 2.43, "refractive_index_at_589_nm_by_polarisation": {"along a": 2.5, "along b": 2.26, "along c": 2.51}, "birefringence_at_long_wavelengths": 0.202, "birefringence_at_589_nm": 0.25, "abbe_number": 15, "onset_of_direct_absorption_at_1_per_μm_eV": 3.4, "onset_above_band_gap_eV": 0.19, "onset_of_direct_absorption_at_10_per_μm_eV": 3.65, "direct_absorption_at_589_nm_per_μm": 0, "efficiency_of_an_ideal_solar_cell_0.5_μm_thick_by_direct_absorption_percent": 1.7}, "ground_state": {"method": "r²SCAN", "program": "dft", "energy_above_hull_meV_per_atom": 1, "magnetic_order": "none"}, "notes_on_the_results": {"notes": ["Every transition is moved up by 1.45 eV, which makes the least direct gap 3.26 eV, as in HSE06. The band gap in HSE06 is 3.20 eV, and without phonons nothing is absorbed between the two.", "The transition across r²SCAN's least direct gap, at the zone-boundary point k = (0, 0, 0.5), is forbidden or nearly so: its Kane energy 2|p|²/m is under 0.01 eV. The first transition at that point whose mean Kane energy is 1 eV or more lies 1.64 eV higher.", "The polarisations' onsets lie close together: their spread, from where one reaches 1 per μm to where all do, is 0.05 eV.", "Up to 10 eV, the mean ε₂, smoothed by 0.1 eV, has peaks of 5.0 at 4.1 eV, 8.8 at 7.2 eV and 8.8 at 8.1 eV."]}, "run_times": {"this_property": ["HSE06 single point with band energies (28 atoms, 30 k-points, bands at 8 k-points): 48 s on 16 vCPUs (AMD EPYC).", "r²SCAN single point with independent-particle optics (28 atoms, 48 k-points, 24-point k-mesh for the optics, 282 bands, k·p interpolation between the k-points): 3.7 min on 4 vCPUs (AMD EPYC).", "r²SCAN single point with independent-particle optics (28 atoms, 48 k-points, 1 k-point for the optics, 101 empty bands): 53 s on 4 vCPUs (AMD EPYC).", "Together these used 31 vCPU-minutes."]}}